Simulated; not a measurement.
{"formula": "In2Sn7", "space_group": "P-31m", "property": "optical response and colour of a metal", "method": {"name": "r²SCAN", "program": "dft", "known_error": "In our tests on 21 metals, its reflectance near 633 nm missed the measured one by 4 percentage points in the median, but by 19 to 28 in copper, TiN and AuAl₂, and in an earlier test by 38 in VN."}, "notes": ["The spectrum is that of independent particles, without local fields or spin–orbit coupling. The free electrons' damping isn't calculated, but taken as 0.1 eV. The transitions between bands are smeared by 0.1 eV, and their lifetimes, which would smooth peaks and dips, are left out.", "A reflectance is a flat surface's at normal incidence, and the colour is that of its mirror reflection in daylight. They and ε are means over polarisations. The film is free-standing and has that mean ε, and the sunlight is AM1.5G. The sphere is far smaller than the wavelength, and a value for a range is a mean over photon energy. The dip is the lowest clear local minimum from 390 to 750 nm, and its place is only rough.", "The lowest plasmon is taken as the first energy at which ε₁ rises through zero with an ε₂ under 2, or under 5 if that zero is sharp. The strongest peak of energy loss can lie far higher. Over 8 eV ε₁ often grazes zero, so the plasmon can be many eV wide, and another zero could have counted. Its energy hasn't been tested against measurement.", "The remaining notes are on the crystal's structure and ground state.", "r²SCAN puts grey tin, the reference for Sn, about 0.1 eV per atom too far below white tin, the metal (against the real difference in Mehl et al., arXiv:2010.07168). So a metal's formation energy can be about 0.1 eV too high for each Sn atom, as our fit to measured intermetallics also finds, with a wide scatter. That changes its energy above the hull only where elemental Sn is a competing phase."], "values": {"unscreened_plasma_energy_of_free_electrons_eV": 9.3, "least_unscreened_plasma_energy_over_polarisations_eV": 8.69, "polarisation_of_plasmon_and_onset": "none, as they are those of the mean ε", "lowest_plasmon_eV": 12.75, "interband_onset_eV": null, "reflectance_percent": {"450 nm": 85, "550 nm": 86, "633 nm": 85, "650 nm": 84}, "permittivity_at_633_nm": {"ε1": -40, "ε2": 27}, "dip_in_reflectance": {"wavelength_nm": 740, "reflectance_percent": 83}, "interband_ε2": {"0.5 eV": 153, "0.75 eV": 74, "1 eV": 40, "1.25 eV": 30, "1.5 eV": 31, "2 eV": 25, "3 eV": 8.3, "5 eV": 1.3}, "plasmonic_quality_−ε1/ε2_at_633_nm": 1.5, "colour_CIELAB": {"L*": 94, "a*": -1, "b*": 0, "C*": 1}, "sunlight_absorbed_by_an_opaque_piece_percent": 12, "daylight_through_a_10_nm_film_percent": 11, "width_of_hyperbolic_range_eV": 0.0, "absorption_of_a_small_sphere_in_water_um2_per_um3": {"400 to 700 nm": 4.5, "700 to 1350 nm": 1.3}, "mean_interband_ε2_from_800_to_2500_nm": 56}, "structure": {"cell": {"a": 5.816, "c": 8.353}, "sites": [["In", "2c", "1/3", "2/3", 0], ["Sn", "1a", 0, 0, 0], ["Sn", "6k", 0.3314, 0, 0.3346]], "relaxed_in": "r²SCAN", "starting_structure": "a calculated one from the Alexandria database"}, "ground_state": {"method": "r²SCAN", "program": "dft", "energy_above_hull_meV_per_atom": 184, "magnetic_order": "none"}, "notes_on_the_results": {"notes": ["The free electrons' plasma energy is 9.30 eV (9.6 across c and 8.7 along c). With the transitions between bands, the lowest plasmon lies at 12.75 eV, where the mean ε₁ rises through zero and ε₂, with the free electrons' part, is 0.14.", "The mean ε₂ of the transitions between bands is already over 1 at 0.3 eV, the lowest energy that is looked at, so no onset is given. A clear window, in which it stays under 1 just above the plasmon, is looked for only where the plasmon lies under 5 eV.", "At 633 nm, depending on the polarisation, it reflects 86% across c and 82% along c, a contrast of 4 points.", "The absorption of a small sphere of it in water has no strong, clear peak between 0.5 and 5 eV, but rises to 45 μm² per μm³ by 5 eV. The sphere's plasmon needs ε₁ near −3.5 and a small ε₂."]}, "run_times": {"this_property": ["r²SCAN single point with independent-particle optics (9 atoms, 294 k-points, 147-point k-mesh for the optics, 136 bands, k·p interpolation between the k-points): 2.0 min on 4 vCPUs (AMD EPYC)."]}}